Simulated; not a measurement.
{"material": "Al0.83Sc0.17N with Lu on 2.08% of the cation sites, stress-free", "series": ["Wurtzites with 1 Lu on cation sites, in a cell of 48 formula units, stress-free: the host changes", "Al0.83Sc0.17N with 1 X on cation sites, in a cell of 48 formula units, stress-free: the element X changes", "Al0.83Sc0.17N with n Lu on cation sites, in a cell of 48 formula units, stress-free: the number n changes"], "method": "Plane-wave PAW DFT in our DFT code, with static nuclei, in a neutral periodic cell of 48 formula units, Al39Sc8LuN48. Structures were searched with the learned potential PET-MAD, which also proposed the steps, and relaxed on r²SCAN+rVV10's forces at the k-point (¼, ¼, ¼). Values in r²SCAN, PBEsol and LDA are each relaxed again in that functional, on its own lattice, and HSE06's are single points on the r²SCAN+rVV10 structures. Energies, gaps and charges are taken on four k-points that include Γ, after a search for lower electronic states, which also tries spin in the main method, and in the others if the gap is narrow. A gap is between the last filled and the first empty level there, a defect's included. The smooth cutoff is centred at 570 eV, or 510 eV in HSE06. The cell's size and c/a are free, and it keeps its hexagonal shape. The cations are in one fixed quasi-random arrangement. Coordinations are Hoppe's effective ones, with their weighted bond lengths. The dopants' and vacancies' sites aren't searched again in the reversed state, so it can differ in energy. Uniform reversal is a climbing elastic band on which the columns of atoms along c are held in step. The atoms are otherwise free. A barrier is its top over the starting state. That top wasn't tested for a second unstable direction, so a lower way may lie beside it. The polarisation is half the charge that a reversal moves along c, by Berry phases. Those phases, and the images' and the reversed state's energies, are at (¼, ¼, ¼). The steepest slope is the field along c at which the band's own path would run downhill throughout. Nothing is relaxed in a field, so it only estimates the intrinsic coercive field. Real films switch by nuclei and moving walls, at lower fields. The free path holds no atoms, and its barrier depends on the cell's size. It was searched with PET-MAD, on which its way between the saddles rests. The other methods have only the saddle that is highest in the main one.", "known_errors": ["The checks against measurements give mean differences, for r²SCAN+rVV10 unless another method is named. Our marks were set beforehand. A value's is in brackets, and changes between compositions or stresses have to be within 50% of their size, with 80% going the right way.", "The polarisation, against the remanent one of AlScN, AlBN, AlYN, AlGdN, GaScN and ZnMgO films: 7% off on 15 values (mark 10%); the changes are 37% off; 6 of 6 go the right way. This met our marks.", "The steepest slope of a uniform reversal's energy against its polarisation, in stress-free cells, against alloy films' coercive fields: 4.0 times as large on 9 values (mark 50%). This missed our marks. In clamped AlScN it's 6 times. Films switch by nuclei and moving walls.", "That slope's relative changes, against those of coercive fields: the changes are 39% off; 12 of 14 go the right way. This met our marks.", "Barriers have no measured values. Other dopants weren't checked, nor the effects of vacancies.", "VASP's r²SCAN+rVV10 differs by 1% on 6 barriers (of 228 meV per formula unit on average).", "In undoped crystals, on 24 barriers (of 409 meV per formula unit on average), the differences from the RPA are 3% for r²SCAN+rVV10, 4% for r²SCAN, 8% for PBEsol, 4% for LDA and 2% for HSE06.", "The free path is searched twice, the second time harder, and the lower sound one is kept. ", "Our DFT code warns that the Berry phases' mesh is coarse, but 2×2×4 k-points changed 7 polarisations by 0.2% at most.", "Another quasi-random arrangement of the dopants changed 12 uniform barriers by 4% on average, and 19 meV per formula unit at most."], "starting_state": {"r²SCAN+rVV10": {"a_A": 3.19, "c_A": 5.018, "c_over_a": 1.573, "mean_u": 0.3868, "least_and_most_buckling_of_a_column_A": [0.36, 0.64], "volume_per_cation_site_A3": 22.11, "by_element": {"Al": {"coordination": 4.0, "bond_A": 1.901, "bader_charge_e": 2.5}, "Lu": {"coordination": 4.0, "bond_A": 2.118, "bader_charge_e": 1.91}, "Sc": {"coordination": 4.0, "bond_A": 2.063, "bader_charge_e": 1.88}, "N": {"coordination": 3.9, "bond_A": 1.92, "bader_charge_e": -2.38}}}, "gap_eV": {"r²SCAN+rVV10": 4.24, "HSE06": 5.11}}, "uniform_reversal": {"by the layered hexagonal structure": {"motion": "Each buckled layer flattens, and buckles the other way.", "barrier_meV_per_formula_unit": {"r²SCAN+rVV10": 148.2, "r²SCAN": 157.6, "PBEsol": 114.4, "LDA": 109.9, "HSE06": 146.0}, "polarisation_uC_per_cm2": {"r²SCAN+rVV10": 122.8, "r²SCAN": 122.8, "PBEsol": 121.6, "LDA": 123.1}, "steepest_slope_as_a_field_there_and_back_MV_per_cm": {"r²SCAN+rVV10": [20.7, 20.9], "r²SCAN": [21.8, 22.1], "PBEsol": [16.8, 17.0], "LDA": [16.7, 16.8]}, "reversed_state's_energy_meV_per_formula_unit": {"r²SCAN+rVV10": 1.3, "r²SCAN": 1.2, "PBEsol": 1.0, "LDA": 1.1}, "r²SCAN+rVV10": {"anions'_mean_travel_against_the_cations_A": 1.136, "effective_charge_of_an_anion_over_that_travel_e": -2.98, "images": {"charge_switched_uC_per_cm2": [0.0, 7.9, 19.1, 35.4, 58.5, 89.0, 125.8, 157.6, 188.3, 211.1, 227.0, 237.7, 245.6], "energy_meV_per_formula_unit": [0.0, 10.6, 40.5, 85.4, 129.3, 147.2, 142.0, 148.0, 129.4, 85.2, 40.8, 11.9, 1.3], "largest_force_left_eV_per_A": 0.05}}, "top": {"r²SCAN+rVV10": {"a_A": 3.348, "c_A": 4.332, "c_over_a": 1.294, "mean_u": 0.5297, "least_and_most_buckling_of_a_column_A": [-0.14, -0.09], "volume_per_cation_site_A3": 21.02, "by_element": {"Al": {"coordination": 4.3, "bond_A": 1.943, "bader_charge_e": 2.51}, "Lu": {"coordination": 4.7, "bond_A": 2.136, "bader_charge_e": 1.92}, "Sc": {"coordination": 4.7, "bond_A": 2.09, "bader_charge_e": 1.88}, "N": {"coordination": 4.3, "bond_A": 1.964, "bader_charge_e": -2.4}}}, "gap_eV": {"r²SCAN+rVV10": 2.64, "HSE06": 3.52}}}}, "lowest_free_path_found": {"search": "PET-MAD relaxed 10 paths, towards 1 reversed state. The one that was kept, by its r²SCAN+rVV10 top, began as the route by the layered hexagonal structure, taken by single columns. It has 20 high summits in PET-MAD, of which r²SCAN+rVV10 refined 1.", "barrier_meV_per_formula_unit": {"r²SCAN+rVV10": 78.8, "r²SCAN": 75.9, "PBEsol": 75.0, "LDA": 77.8, "HSE06": 75.0}, "r²SCAN+rVV10": {"barrier_eV_per_cell": 3.78, "barrier_over_the_lowest_uniform_one": 0.53, "columns_at_the_top": {"under a fifth of the way": 14, "on their way": 1, "over four fifths of the way": 9}}, "top": {"r²SCAN+rVV10": {"a_A": 3.206, "c_A": 5.044, "c_over_a": 1.573, "mean_u": 0.4735, "least_and_most_buckling_of_a_column_A": [-0.64, 0.63], "volume_per_cation_site_A3": 22.45, "by_element": {"Al": {"coordination": 3.9, "bond_A": 1.896, "bader_charge_e": 2.5}, "Lu": {"coordination": 3.8, "bond_A": 2.126, "bader_charge_e": 1.93}, "Sc": {"coordination": 3.9, "bond_A": 2.06, "bader_charge_e": 1.88}, "N": {"coordination": 3.8, "bond_A": 1.915, "bader_charge_e": -2.38}}}, "gap_eV": {"r²SCAN+rVV10": 3.8, "HSE06": 4.56}}}, "changes": {"from": "AlN with Sc on 16.7% of the cation sites, stress-free", "the barrier to uniform reversal by the layered hexagonal structure, in meV per formula unit": {"r²SCAN+rVV10": -1.2, "r²SCAN": -1.1, "PBEsol": -1.6, "LDA": -1.8, "HSE06": -0.9, "methods_agree_on_the_sign": "too close to tell"}, "the barrier on the lowest free path found, in meV per formula unit": {"r²SCAN+rVV10": 2.0, "r²SCAN": 1.9, "PBEsol": 1.2, "LDA": 1.4, "HSE06": 1.3, "methods_agree_on_the_sign": "too close to tell"}, "the polarisation that reverses by the layered hexagonal structure, in μC/cm²": {"r²SCAN+rVV10": -0.6, "r²SCAN": -0.7, "PBEsol": -0.7, "LDA": -0.7, "methods_agree_on_the_sign": "yes"}}, "r²SCAN+rVV10_structure_at_the_top_by_the_layered_hexagonal_structure": {"cell_A": [[10.043, 0.0, 0.0], [0.0, 11.597, 0.0], [0.0, 0.0, 8.664]], "fractional_positions": {"Al": "0.0005 0.0013 0.9639; 0.1640 0.2459 0.9633; 0.9995 0.1642 0.2127; 0.1668 0.4055 0.2082; 0.9972 0.0021 0.4639; 0.1625 0.2466 0.4646; 0.9995 0.1655 0.7155; 0.1607 0.4084 0.7188; 0.0006 0.4966 0.9548; 0.1642 0.7562 0.9575; 0.1666 0.9263 0.2093; 0.9995 0.4947 0.4729; 0.1635 0.7572 0.4697; 0.9986 0.6663 0.7119; 0.1599 0.9220 0.7180; 0.3307 0.0011 0.9592; 0.5010 0.2471 0.9676; 0.3325 0.1680 0.2090; 0.4985 0.4098 0.2086; 0.5021 0.2476 0.4608; 0.3321 0.1674 0.7191; 0.3291 0.4948 0.9620; 0.5014 0.7529 0.9582; 0.4977 0.9236 0.2122; 0.5039 0.7551 0.4693; 0.5046 0.9205 0.7154; 0.8342 0.2504 0.9561; 0.6676 0.1665 0.2180; 0.6703 0.0005 0.4620; 0.8341 0.2460 0.4719; 0.6674 0.1642 0.7103; 0.8346 0.4169 0.7117; 0.6697 0.5014 0.9646; 0.8354 0.7515 0.9526; 0.8364 0.9224 0.2177; 0.6681 0.4986 0.4636; 0.8331 0.7548 0.4753; 0.6715 0.6690 0.7119; 0.8361 0.9201 0.7108", "Lu": "0.0014 0.6674 0.2171", "Sc": "0.3326 0.0023 0.4707; 0.5060 0.4109 0.7225; 0.3340 0.6687 0.2143; 0.3292 0.4917 0.4658; 0.3316 0.6701 0.7171; 0.6697 0.0012 0.9692; 0.8340 0.4079 0.2181; 0.6652 0.6717 0.2180", "N": "0.0013 0.0031 0.2272; 0.1654 0.2434 0.2253; 0.0001 0.1645 0.4823; 0.1531 0.4052 0.4857; 0.9971 0.0034 0.7321; 0.1642 0.2444 0.7336; 0.9967 0.1666 0.9769; 0.1629 0.4116 0.9736; 0.0125 0.4860 0.2348; 0.1718 0.7696 0.2305; 0.0010 0.6645 0.4886; 0.1532 0.9174 0.4843; 0.0000 0.4980 0.7255; 0.1541 0.7596 0.7299; 0.9992 0.6645 0.9641; 0.1656 0.9212 0.9748; 0.3328 0.0055 0.2237; 0.4996 0.2454 0.2253; 0.3327 0.1802 0.4826; 0.5125 0.4088 0.4765; 0.3320 0.0002 0.7320; 0.5017 0.2345 0.7345; 0.3325 0.1671 0.9768; 0.5007 0.4153 0.9799; 0.3306 0.4836 0.2215; 0.4990 0.7661 0.2321; 0.3328 0.6766 0.4781; 0.5122 0.9163 0.4833; 0.3218 0.4913 0.7337; 0.5128 0.7575 0.7287; 0.3324 0.6666 0.9739; 0.4891 0.9147 0.9766; 0.6664 0.0022 0.2315; 0.8347 0.2343 0.2367; 0.6660 0.1653 0.4780; 0.8317 0.4147 0.4846; 0.6713 0.0013 0.7251; 0.8326 0.2491 0.7231; 0.6699 0.1783 0.9822; 0.8357 0.4150 0.9711; 0.6554 0.4943 0.2271; 0.8296 0.7664 0.2408; 0.6668 0.6651 0.4846; 0.8348 0.9214 0.4803; 0.6795 0.5071 0.7334; 0.8347 0.7543 0.7198; 0.6693 0.6700 0.9711; 0.8463 0.9109 0.9802"}}, "run_times": ["one route's r²SCAN+rVV10 relaxations and elastic bands in our DFT code, with starts and steps from PET-MAD (96 atoms): 847 s on 8 vCPUs (AMD EPYC).", "a search for paths with PET-MAD, and its r²SCAN+rVV10 saddles in our DFT code, 2 runs (96 atoms): 2,243 to 4,855 s each on 16 vCPUs (AMD EPYC).", "r²SCAN+rVV10 single points in our DFT code, with a search for lower electronic states and Bader charges (96 atoms): 483 s on 16 vCPUs (AMD EPYC).", "the phases, bands and saddle relaxed again in r²SCAN, in our DFT code, with steps from PET-MAD (96 atoms): 605 s on 8 vCPUs (AMD EPYC).", "r²SCAN single points in our DFT code, with a search for lower electronic states (96 atoms): 227 s on 16 vCPUs (Intel Xeon).", "the phases, bands and saddle relaxed again in PBEsol, in our DFT code, with steps from PET-MAD (96 atoms): 479 s on 8 vCPUs (AMD EPYC).", "PBEsol single points in our DFT code, with a search for lower electronic states (96 atoms): 51 s on 16 vCPUs (AMD EPYC).", "the phases, bands and saddle relaxed again in LDA, in our DFT code, with steps from PET-MAD (96 atoms): 334 s on 8 vCPUs (AMD EPYC).", "LDA single points in our DFT code, with a search for lower electronic states (96 atoms): 45 s on 16 vCPUs (AMD EPYC).", "HSE06 single points in our DFT code, with a search for lower electronic states (96 atoms): 43 s on one H200.", "r²SCAN+rVV10 single points in our DFT code, with a search for lower electronic states and Berry phases (96 atoms): 250 s on 16 vCPUs (AMD EPYC).", "r²SCAN single points in our DFT code, with a search for lower electronic states and Berry phases (96 atoms): 237 s on 16 vCPUs (AMD EPYC).", "PBEsol single points in our DFT code, with a search for lower electronic states and Berry phases (96 atoms): 69 s on 16 vCPUs (AMD EPYC).", "LDA single points in our DFT code, with a search for lower electronic states and Berry phases (96 atoms): 69 s on 16 vCPUs (AMD EPYC)."]}